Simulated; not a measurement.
{"formula": "Mn(SO4)(OH)·2H2O", "space_group": "P2_1/c", "property": "refractive index and optical absorption", "method": {"name": "r²SCAN+U+rVV10 by independent particles, moved to HSE06's gap, without excitons, local fields, phonons or spin–orbit coupling", "program": "dft", "known_error": "We have no test on magnets, and in our tests on 54 other crystals with direct gaps over 1.2 eV, it missed the refractive index measured below the gap by 3% on average."}, "notes": ["The onsets share the error of HSE06's gap. In our tests on 44 magnetic insulators of 3d metals, HSE06 missed the measured gap, mostly an edge of absorption, by 0.7 eV on average, and was usually too wide.", "Coordinates of k are in the reciprocal axes of the conventional cell.", "The remaining notes are on the crystal's structure and ground state.", "In our tests on oxides, the gap in r²SCAN with a U missed measured ones by 0.5 eV on average, and was about as often too wide as too narrow.", "r²SCAN+U+rVV10 can choose the wrong magnetic order, or give one to a crystal that really has none."], "caution": "Some of these results are doubtful; see the notes after them.", "structure": {"cell": {"a": 7.131, "b": 7.17, "c": 11.356, "beta": 119.28}, "sites": [["Mn", "2a", 0, 0, 0], ["Mn", "2c", 0, 0, 0.5], ["H", "4e", -0.0034, 0.0105, 0.2237], ["H", "4e", 0.2884, 0.1243, 0.7789], ["H", "4e", 0.2619, 0.7489, 0.0399], ["H", "4e", 0.2851, 0.5922, 0.2626], ["H", "4e", 0.2363, 0.5393, 0.7587], ["S", "4e", 0.3994, 0.2338, 0.5213], ["O", "4e", 0.1134, 0.7504, 0.0257], ["O", "4e", 0.1067, 0.0322, 0.1959], ["O", "4e", 0.1948, 0.02, 0.7266], ["O", "4e", 0.2368, 0.0778, 0.4774], ["O", "4e", 0.293, 0.0894, 0.0203], ["O", "4e", 0.4252, 0.6993, 0.841], ["O", "4e", 0.4728, 0.2613, 0.9215]], "relaxed_in": "r²SCAN+U+rVV10 (U = 1.7 eV on Mn)", "starting_structure": "a calculated one from the Materials Project"}, "values": {"refractive_index_at_long_wavelengths": 1.71, "electronic_permittivity": 2.91, "refractive_index_at_589_nm": 1.76, "refractive_index_at_589_nm_by_polarisation": {"perpendicular to the ab plane": 1.64, "along a": 1.77, "along b": 1.88}, "birefringence_at_long_wavelengths": 0.155, "birefringence_at_589_nm": 0.237, "abbe_number": null, "onset_of_direct_absorption_at_1_per_μm_eV": 2.68, "onset_above_band_gap_eV": 0.19, "onset_of_direct_absorption_at_10_per_μm_eV": 4.82, "direct_absorption_at_589_nm_per_μm": 0, "efficiency_of_an_ideal_solar_cell_0.5_μm_thick_by_direct_absorption_percent": 8.4}, "ground_state": {"method": "r²SCAN+U+rVV10", "program": "dft", "energy_above_hull_meV_per_atom": 0, "magnetic_order": "ferromagnetic", "kind_of_order_is_decided_in_this_method": false}, "notes_on_the_results": {"notes": ["Every transition is moved up by 1.52 eV, which makes the least direct gap 2.66 eV, as in HSE06. The band gap in HSE06 is 2.49 eV, and without phonons nothing is absorbed between the two.", "The transition across r²SCAN+U+rVV10's least direct gap, at the zone-boundary point k = (0.5, 0, 0), is forbidden or nearly so: its Kane energy 2|p|²/m is under 0.01 eV. No transition at that point up to 3.0 eV higher has a mean Kane energy of 1 eV.", "Some polarisation reaches 1 per μm at 2.66 eV, and at 3.54 eV all of them do, a spread of 0.87 eV. The first polarisation lies along b and the last perpendicular to the ab plane, 90° apart.", "Up to 10 eV, the mean ε₂, smoothed by 0.1 eV, has 5 peaks, of which the lowest in energy and the most prominent are 0.61 at 2.8 eV, 0.80 at 3.7 eV, 0.85 at 4.9 eV and 1.5 at 6.4 eV.", "The mean index rises by 0.0908 from 656 to 486 nm, for an Abbe number of 8.4, which doesn't count, since the crystal absorbs at or near those wavelengths.", "Sunlight (AM1.5G) offers 6.3 mA/cm² above the band gap of 2.49 eV, of which a film 500 nm thick on a mirror, with no reflection at its front, absorbs 4.2 by direct transitions. With only the radiative loss of a perfect absorber with that gap, a film's efficiency would be 8.4%. That is as uncertain as the absorption near the edge.", "The shift exceeds the gap that it corrects, so the strength of the absorption near the edge is uncertain. Where that absorption is strong, the index is uncertain too, even at long wavelengths. In a magnet one shift for all transitions is crude, and those within an ion's own shell, which colour many such crystals, are missing. Local fields would lower the index and the absorption most for light polarised perpendicular to its chains.", "The remaining notes are on the crystal's structure and ground state.", "The magnetic order is undecided, since the lowest states are too close to rank with confidence.", "The gap depends on the order: in r²SCAN+U+rVV10 and on the same k-points, another state, with opposed spins and no net moment, has a gap that is 0.11 eV wider."]}, "run_times": {"this_property": ["HSE06 single point with band energies (56 atoms, 18 k-points, bands at 7 k-points, spin-polarised): 2.9 min on 16 vCPUs (AMD EPYC).", "r²SCAN+U+rVV10 single point with independent-particle optics, 2 runs (56 atoms, 96 k-points, spin-polarised): 2.0 min (1 k-point for the optics, 86 empty bands) and 64 min (148 empty bands, k·p interpolation between the k-points) on 16 vCPUs (AMD EPYC).", "Together these used 18 vCPU-hours."]}}